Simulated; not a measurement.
{"formula": "ZrCrAl5", "space_group": "P4/mmm", "property": "optical response and colour of a metal", "method": {"name": "r²SCAN", "program": "dft", "known_error": "In our tests on 21 metals, its reflectance near 633 nm missed the measured one by 4 percentage points in the median, but by 19 to 28 in copper, TiN and AuAl₂, and in an earlier test by 38 in VN."}, "notes": ["The spectrum is that of independent particles, without local fields or spin–orbit coupling. The free electrons' damping isn't calculated, but taken as 0.1 eV. The transitions between bands are smeared by 0.1 eV, and their lifetimes, which would smooth peaks and dips, are left out.", "A reflectance is a flat surface's at normal incidence, and the colour is that of its mirror reflection in daylight. They and ε are means over polarisations. The film is free-standing and has that mean ε, and the sunlight is AM1.5G. The sphere is far smaller than the wavelength, and a value for a range is a mean over photon energy.", "These are the figures of the magnetic order that is given, and can change much with that order. The plasma energy and colour can be far off if the moments are false.", "The lowest plasmon is taken as the first energy at which ε₁ rises through zero with an ε₂ under 2, or under 5 if that zero is sharp. The strongest peak of energy loss can lie far higher. Over 8 eV ε₁ often grazes zero, so the plasmon can be many eV wide, and another zero could have counted. Its energy hasn't been tested against measurement.", "The remaining notes are on the crystal's structure and ground state.", "r²SCAN puts the magnetic metals Cr, Fe and Co too low in energy beside many of their compounds, so one that has been made can seem unstable, most of all where that element is among its competing phases.", "r²SCAN can give a metal moments that are too large, or that the real one lacks, and can choose the wrong order."], "structure": {"cell": {"a": 4.192, "c": 6.852}, "sites": [["Zr", "1a", 0, 0, 0], ["Cr", "1b", 0, 0, 0.5], ["Al", "1c", 0.5, 0.5, 0], ["Al", "4i", 0, 0.5, 0.2956]], "relaxed_in": "r²SCAN", "starting_structure": "a guess, made by putting other elements into a known structure and scaling its cell"}, "values": {"unscreened_plasma_energy_of_free_electrons_eV": 5.02, "least_unscreened_plasma_energy_over_polarisations_eV": 4.77, "polarisation_of_plasmon_and_onset": "along c", "lowest_plasmon_eV": 16.51, "interband_onset_eV": null, "reflectance_percent": {"450 nm": 48, "550 nm": 47, "633 nm": 48, "650 nm": 48}, "permittivity_at_633_nm": {"ε1": 3.1, "ε2": 17}, "interband_ε2": {"0.5 eV": 25, "0.75 eV": 26, "1 eV": 18, "1.25 eV": 17, "1.5 eV": 15, "2 eV": 16, "3 eV": 15, "5 eV": 12}, "colour_CIELAB": {"L*": 74, "a*": 0, "b*": -1, "C*": 1}, "sunlight_absorbed_by_an_opaque_piece_percent": 45, "daylight_through_a_10_nm_film_percent": 27, "width_of_hyperbolic_range_eV": 0.0, "absorption_of_a_small_sphere_in_water_um2_per_um3": {"400 to 700 nm": 14, "700 to 1350 nm": 7.3}, "mean_interband_ε2_from_800_to_2500_nm": 20}, "ground_state": {"method": "r²SCAN", "program": "dft", "energy_above_hull_meV_per_atom": 122, "magnetic_order": "ferromagnetic"}, "notes_on_the_results": {"notes": ["The free electrons' plasma energy is 5.02 eV (4.8 across c and 5.5 along c). The plasmon is given for light polarised along c, where the crystal conducts best. That polarisation's ε₁ first rises through zero at 1.76 eV, but with an ε₂ of 16 that is too damped to count as a plasmon. The lowest zero that is sharp, or has little loss, is the plasmon at 16.51 eV.", "For light polarised along c, the ε₂ of the transitions between bands is already over 1 at 0.3 eV, the lowest energy that is looked at, so no onset is given. A clear window, in which it stays under 1 just above the plasmon, is looked for only where the plasmon lies under 5 eV.", "The absorption of a small sphere of it in water has no strong, clear peak between 0.5 and 5 eV, but rises to 46 μm² per μm³ by 5 eV. The sphere's plasmon needs ε₁ near −3.5 and a small ε₂.", "From 3.95 eV to 4.69 eV, ε₁ is negative for one polarisation and positive for another, and that is the widest of several such stretches. But to count as hyperbolic it has to be larger in size than ε₂ in both, and no such range is 0.05 eV wide. Within that stretch it comes nearest at 4.35 eV, where ε is −2.1 + 14i across c and 1.8 + 12i along c."]}, "run_times": {"this_property": ["r²SCAN single point with independent-particle optics (7 atoms, 720 k-points, 180-point k-mesh for the optics, 70 bands, k·p interpolation between the k-points, spin-polarised): 47 s on 4 vCPUs (AMD EPYC)."]}}